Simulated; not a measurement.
{"formula": "La3Zn2Ge", "space_group": "P-3m1", "property": "magnetic ground state among collinear orders", "method": {"name": "r²SCAN", "program": "dft", "known_error": "On metals with no moment on V to Ni or in an f shell in our tests, it told rightly whether a magnet has a net moment or is an antiferromagnet in 4 of 7, gave moments to 7 of 18 that have no magnetic order, and made weak magnets' moments several times too large. Its competing phases and elements may have used any of our builds. Put on one zero, their energies agreed within 0.13 meV per atom in nine of ten, but about one magnetic run in fifty ended in another state."}, "values": {"magnetic_order": "none", "kind_of_order_is_decided_in_this_method": true, "net_moment_μB_per_formula_unit": 0.0}, "structure": {"cell": {"a": 5.299, "c": 6.542}, "sites": [["La", "1a", 0, 0, 0], ["La", "2d", "1/3", "2/3", 0.3464], ["Zn", "2d", "1/3", "2/3", 0.8698], ["Ge", "1b", 0, 0, 0.5]], "relaxed_in": "r²SCAN", "starting_structure": "a calculated one from the Alexandria database"}, "ground_state": {"method": "r²SCAN", "program": "dft", "energy_above_hull_meV_per_atom": 78}, "notes_on_the_results": {"notes": ["No lower state came from starting with parallel or opposed spins."]}}